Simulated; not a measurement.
{"formula": "BaCaZnF6", "space_group": "Imma", "property": "electronic permittivity and Born charges", "method": {"name": "HSE06 perturbation theory, with the ions held, on the structure from r²SCAN", "program": "dft", "known_error": "In our tests of HSE06 on 19 crystals without moments, the electronic permittivity was typically 2% from the measured one, and at worst 35% too low."}, "notes": ["The indices and the reflectance, at normal incidence, hold well below the gap and above the vibrations, and the polarisability is by Clausius and Mossotti's relation. A single permittivity is a mean over directions, and the single index and the reflectance follow from the mean electronic permittivity. The principal indices are listed lowest first, and the birefringence is their spread.", "Tensors have x along a and y in the plane of a and b, and a Born tensor is that of the atom at its site's listed position, with a row for each direction of the field. An element's sites are numbered in the structure's order.", "The structure's stability wasn't tested in HSE06.", "The remaining notes are on the crystal's structure and ground state.", "The gap of a halide in r²SCAN is typically 25 to 35% too narrow, by our tests."], "structure": {"cell": {"a": 7.146, "b": 7.309, "c": 10.106}, "sites": [["Ba", "4e", 0, 0.25, 0.5859], ["Ca", "4a", 0, 0, 0], ["Zn", "4c", 0.25, 0.25, 0.25], ["F", "4e", 0, 0.25, 0.1511], ["F", "4e", 0, 0.25, 0.8663], ["F", "16j", 0.201, 0.0568, 0.3845]], "relaxed_in": "r²SCAN", "starting_structure": "a calculated one from the Alexandria database"}, "values": {"electronic_permittivity": 2.23, "refractive_index": 1.49, "principal_refractive_indices": [1.48, 1.492, 1.511], "birefringence": 0.031, "reflectance_below_the_gap": 0.039, "electronic_polarisability_Å3_per_formula_unit": 9.18, "electronic_permittivity_tensor": [[2.19, 0, 0], [0, 2.28, 0], [0, 0, 2.23]], "born_charges_e": [{"site": "Ba", "mean": 2.62, "tensor": [[2.38, 0, 0], [0, 3.03, 0], [0, 0, 2.45]]}, {"site": "Ca", "mean": 2.35, "tensor": [[2.4, 0, 0], [0, 2.41, 0.07], [0, 0.08, 2.25]]}, {"site": "Zn", "mean": 2.24, "tensor": [[2.08, 0, 0.09], [0, 2.19, 0], [0.08, 0, 2.45]]}, {"site": "F1", "mean": -1.19, "tensor": [[-1.4, 0, 0], [0, -1.01, 0], [0, 0, -1.14]]}, {"site": "F2", "mean": -1.2, "tensor": [[-0.93, 0, 0], [0, -1.3, 0], [0, 0, -1.38]]}, {"site": "F3", "mean": -1.21, "tensor": [[-1.13, -0.15, 0.08], [-0.11, -1.33, 0.19], [0.07, 0.2, -1.15]]}]}, "ground_state": {"method": "r²SCAN", "program": "dft", "energy_above_hull_meV_per_atom": 61, "magnetic_order": "none"}, "run_times": {"this_property": ["HSE06 single point (18 atoms, 2×2×2 k-mesh): 6 s on 16 vCPUs (AMD EPYC).", "HSE06 DFPT permittivity and Born charges with their ground state (18 atoms, 2×2×2 k-mesh, further k-points of its own for the field's response): 65 s on 16 vCPUs (Intel Xeon).", "Together these used 19 vCPU-minutes."]}}